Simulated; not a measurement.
{"formula": "ZnS", "space_group": "P6_3mc", "property": "barrier to an ion's migration", "of": {"ion": "S", "charge": -2, "mechanism": "vacancy", "path": "the easiest that leads in all three directions"}, "method": {"name": "r²SCAN in a supercell, on paths from nudged elastic bands in the learned potential PET-MAD", "program": "The DFT code, with UPET 0.3.1 and ASE 3.30 for the paths", "known_error": "For doubly charged ions in crystals without moments we have compared only four barriers with measurements, which plain r²SCAN missed by 0.1 to 0.3 eV, three of them too low."}, "notes": ["The barrier is the least energy, above the lowest form of one isolated vacancy, at which the hops that were found join into one network in three directions. The energy to make the vacancy, its binding to other defects, and zero-point motion are left out.", "The supercell has 108 atoms and repeats every 11.4 Å, with the crystal's lattice held. The vacancy is made by removing S²⁻, against a uniform background charge, so no polaron goes with it.", "The potential's own figures come from structures that the learned potential PET-MAD relaxed and DFT didn't. The potential was trained on r²SCAN, and has no notion of charge.", "Within one search, any second potential only recalculates the energies, with no atom moved, and its figures aren't given here.", "An element's sites are numbered in the order in which the structure lists them.", "The search follows a limited number of forms and hops, and can miss a lower path.", "Fixed settings of the search for hops, unless a run says otherwise: BFGS relaxes the defect's forms to 0.015 eV/Å or for 150 steps, whichever comes first. Each hop is first relaxed halfway along, in up to 5 of the roomiest ways past the atoms in between. Only hops that may bear on a barrier, and a few more, get a band, by one of those ways. Another way gets one only if its middle lies below that band's top, so a lower way can be missed. A band starts with 5 to 9 images between its ends, and has springs of 1 eV/Å² and the improved tangent. FIRE moves it to 0.3 eV/Å or for 25 steps, and then, with its top image climbing and looser limits for the others, to 0.04 eV/Å or for 80 steps. A band that passes a resting place is split there. A top image that hasn't settled is then moved on its own, by BFGS. A hop is given up if its ends relax to other places, if over 0.12 eV/Å is left on its top image, or if an atom jumps over 2.2 Å between images. In a larger cell BFGS relaxes each form and saddle to 0.01 eV/Å or for 110 steps, with a saddle kept from moving along its band. Any band still running 120 minutes into the search is stopped, and so is any relaxation at 180 minutes.", "Fixed settings of DFT's correction of a hop: it takes up to 10 quasi-Newton steps, which start from the potential's force constants and move no atom over 0.2 Å. They end once the next is predicted to change the energy by under 0.02 eV, or 0.06 after the last that is allowed, and that change is added. A saddle whose first forces reach 0.15 eV/Å (rms) is also tested by a step off it, if any step is left.", "The remaining notes are on the crystal's structure and ground state.", "The gap in r²SCAN is typically 20 to 30% too narrow, by our tests."], "caution": "Some of these results are doubtful; see the notes after them.", "values": {"barrier_in_all_three_directions_eV": 1.85, "hops_calculated_in_DFT": [{"between": "S2 and S1", "length_Å": 3.81, "direction": "along ⟨2 −2 1⟩", "saddle_above_the_lowest_form_eV": 1.71}, {"between": "S2 and S3", "length_Å": 3.81, "direction": "along ⟨2 −2 1⟩", "saddle_above_the_lowest_form_eV": 1.71}, {"between": "S1 and S3", "length_Å": 3.82, "direction": "along ⟨2 −2 1⟩", "saddle_above_the_lowest_form_eV": 1.85}], "energy_above_the_lowest_form_eV": {"S2": 0.0, "S1": 0.01, "S3": 0.04}, "neighbours_of_the_moving_ion": {"at_the_limiting_saddle": "3 Zn at 2.20 to 2.50 Å and 3 S at 3.15 to 3.56 Å", "nearest_other_atom_there": "Zn at 3.23 Å", "nearest_Zn_there_had_they_not_moved": "1.80 to 2.89 Å", "nearest_Zn_when_it_is_on_its_lattice_site": "4 at 2.33 Å"}, "by_the_learned_potential_alone": {"barrier_in_all_three_directions_without_size_correction_eV": null, "energies_along_the_limiting_hop_without_size_correction_eV": [0.0, 0.21, 0.91, 0.61, 0.39, 1.11, 1.53, 2.2, 1.22, 0.89, 0.07], "limiting_hop_bows_by_Å": 0.6}}, "structure": {"cell": {"a": 3.81, "c": 18.689}, "sites": [["Zn", "2a", 0, 0, 0], ["Zn", "2b", "1/3", "2/3", 0.1668], ["Zn", "2b", "1/3", "2/3", 0.8332], ["S", "2a", 0, 0, 0.1251], ["S", "2b", "1/3", "2/3", 0.2916], ["S", "2b", "1/3", "2/3", 0.9581]], "relaxed_in": "r²SCAN", "starting_structure": "a calculated one from the Materials Project"}, "ground_state": {"method": "r²SCAN", "program": "dft", "energy_above_hull_meV_per_atom": 0, "magnetic_order": "none"}, "notes_on_the_results": {"notes": ["As the potential relaxes it in this supercell, without DFT, the vacancy is lowest at S1. It is 0.04 eV higher at S2 and 0.07 eV higher at S3. As DFT relaxed S1, an atom moved 1.1 Å, so its energy may be another form's. As DFT relaxed S2, an atom moved 1.2 Å, so its energy may be another form's. As DFT relaxed S3, an atom moved 1.1 Å, so its energy may be another form's.", "The potential's figures are counted from its own lowest form, which it puts 0.04 eV below the one that is lowest in r²SCAN.", "The barrier isn't corrected for the strain between the defect and its periodic copies, which is often worth 0.1 eV. The potential's correction, from a cell of 324 atoms (19.8 Å), wasn't applied, since its energies shift there against each other by up to 0.53 eV, which is more than strain would explain, so the cell's size may matter more than usual.", "In the potential, and before any correction for the cell's size, the limiting hop has a resting place on the way, 1.82 eV below the saddle.", "On the potential's vacancy and saddle, r²SCAN found forces of 0.06 eV/Å (rms). Relaxing them in r²SCAN moved atoms by up to 1.20 Å. That took 8 steps for the vacancy and 1 step for the saddle.", "Of 9 candidate hops, the potential has a finished band for 6. With no correction for the cell's size, it has the limiting hop's top at 2.20 eV. The lowest hops that this calculation left to the potential are one from S1 to S1, of 3.81 Å along a, with its top at 2.00 eV; one from S3 to S3, of 3.81 Å along a, at 2.18 eV; one from S2 to S2, of 3.81 Å along a, at 2.19 eV. Those with no finished band include one from S2 to S3, of 5.39 Å, whose roughly relaxed middle lies at 4.52 eV.", "The easiest path, which crosses the crystal in the ab plane, takes 1.70 eV, by a calculation that rests partly on structures which only the potential relaxed.", "The potential's own barrier has no value, since the top of a hop that may decide the barrier changes from 2.00 to 1.35 eV between supercells of 108 and 324 atoms. Taken as they stand, its energies give 2.20 eV in this supercell."]}, "run_times": {"this_property": ["The learned potential PET-MAD, relaxations and nudged elastic bands for a vacancy's hops, then single points of the smaller cell in PET-OMat (107 atoms, at least 6 paths, minima and saddles relaxed again with 323 atoms): 14 min on 16 vCPUs (Intel Xeon).", "The learned potential PET-MAD, finite-difference Hessian to precondition DFT's steps, 6 runs (107 atoms): 81 to 93 s each on 4 vCPUs (Intel Xeon), summing to 8.6 min.", "r²SCAN single point, 33 runs (107 atoms, 1 k-point, charged cell): 15 to 30 s each on 16 vCPUs (AMD EPYC), summing to 11 min.", "Together these used 7.2 vCPU-hours."]}}